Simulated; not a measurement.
{"formula": "LiUO3", "space_group": "R3c", "property": "band gap", "method": {"name": "HSE06, without phonons or spin–orbit coupling", "program": "dft", "known_error": "We have no test on such magnets, and in our tests on four magnetic dioxides of actinides HSE06 missed the measured gap by 0.3 eV on average."}, "notes": ["Spin–orbit coupling, which is left out, splits a partly filled f shell, and may change this gap markedly.", "Coordinates of k are in the reciprocal axes of the conventional cell.", "The remaining notes are on the crystal's structure and ground state.", "The ground state's moments on uranium are the spins alone, without the orbital moments that spin–orbit coupling brings. The real moments on uranium, and their order, may be quite different, or they may vanish.", "r²SCAN+U can choose the wrong magnetic order, or give one to a crystal that really has none."], "structure": {"cell": {"a": 5.431, "c": 15.048}, "sites": [["Li", "6a", 0, 0, 0], ["U", "6a", 0, 0, 0.2333], ["O", "18b", 0.0241, 0.3414, 0.3136]], "relaxed_in": "r²SCAN+U (U = 1 eV on uranium)", "starting_structure": "a calculated one from the Materials Project"}, "values": {"band_gap_eV": 3.72, "gap_type": "direct", "valence_top_at": "Γ", "conduction_bottom_at": "Γ", "least_direct_gap_eV": 3.72, "band_gap_with_spin_orbit_eV": null, "sizes_of_the_largest_moments_within_atomic_spheres_μB": {"U": 0.9}}, "ground_state": {"method": "r²SCAN+U", "program": "dft", "energy_above_hull_meV_per_atom": 0, "band_gap_eV": 2.38, "band_gap_with_spin_orbit_eV": 2.08, "magnetic_order": "antiferromagnetic"}, "notes_on_the_results": {"notes": ["The valence bands are as high at the zone-boundary point k = (0, 0, 1.5), to within 0.01 eV.", "HSE06 with spin–orbit coupling isn't set up here for magnets. The change that the coupling makes in r²SCAN+U would leave a gap of 3.42 eV, but what it does to this partly filled shell there needn't hold in HSE06."]}, "run_times": {"this_property": ["HSE06 single point, 2 runs (10 atoms, 4×4×4 k-mesh, spin-polarised): 36 to 46 s each on 16 vCPUs (AMD EPYC).", "PBEsol+U single point, 2 runs (10 atoms, 25 k-points, spin-polarised): 3 to 6 s each on 4 vCPUs (AMD EPYC).", "PBEsol+U search for the lowest filling of the orbitals (10 atoms, 25 k-points, spin-polarised, light settings): 7 s on 4 vCPUs (AMD EPYC).", "Together these used 23 vCPU-minutes."]}}